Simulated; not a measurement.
{"formula": "Tl2ReBr2Cl4", "space_group": "I4/mmm", "property": "effective masses", "method": {"name": "r²SCAN+rVV10 without spin–orbit coupling or phonons, as the bare bands' conductivity masses, averaged over each edge's carriers at 300 K", "program": "The DFT code and BoltzTraP2 26.3.1", "known_error": "We have no test on magnets, whose masses depend strongly on the functional."}, "notes": ["A carrier's mass is the harmonic mean over directions.", "The distance to the next band is the least at one k-point, among the states within 0.1 eV of the edge.", "Spin–orbit coupling on its heavy atoms can change the masses markedly.", "The moments are held in their order, which a real crystal may have lost at 300 K. Another order, even of nearly the same energy, can halve or double a heavy mass.", "Values are capped at 50 mₑ. A heavier mass is only rough, and the interpolation's noise can make it far too light.", "The remaining notes are on the crystal's structure and ground state.", "Without a U, the gap in r²SCAN+rVV10 of a compound with moments on an open d shell can be several times too narrow.", "With spin–orbit coupling a gap in r²SCAN+rVV10 is usually too narrow, so it needn't be nearer the real one than the gap without.", "The magnetic orders were compared without spin–orbit coupling, which is strong on Re, and can change which is lowest.", "r²SCAN+rVV10 can choose the wrong magnetic order, or give one to a crystal that really has none."], "values": {"electron_mass_mₑ": 2.0, "electron_masses_by_direction_mₑ": {"in the ab plane": 1.5, "along c": 7.7}, "electron_density_of_states_mass_mₑ": 2.0, "effective_density_of_conduction_states_at_300_K_per_cm3": 7.2e+19, "distance_to_the_next_conduction_band_of_its_spin_eV": 0.03, "hole_mass_mₑ": 2.6, "hole_masses_by_direction_mₑ": {"in the ab plane": 1.7, "along c": "over 50"}, "hole_density_of_states_mass_mₑ": 3.8, "effective_density_of_valence_states_at_300_K_per_cm3": 1.8e+20, "distance_to_the_next_valence_band_of_its_spin_eV": 0.04}, "structure": {"cell": {"a": 6.962, "c": 10.051}, "sites": [["Tl", "4d", 0, 0.5, 0.25], ["Re", "2a", 0, 0, 0], ["Br", "4e", 0, 0, 0.2498], ["Cl", "8h", 0.2391, 0.2391, 0]], "relaxed_in": "r²SCAN+rVV10", "starting_structure": "a calculated one from the Alexandria database"}, "ground_state": {"method": "r²SCAN+rVV10", "program": "dft", "energy_above_hull_meV_per_atom": 1, "magnetic_order": "antiferromagnetic"}, "notes_on_the_results": {"notes": ["Holes: 1.71 mₑ in the ab plane and over 250 along c, with a harmonic mean of 2.56. Their density-of-states mass, with all bands and valleys, is 3.76 mₑ. At the edge's own wavevector, the next band of its spin lies 0.15 eV lower. Among the states within 0.1 eV of the edge, that vertical distance falls to about 0.04 eV.", "The magnetic cell is twice as large as the crystal's primitive cell. That folds the bands, so the next band can be the same one, brought from another wavevector.", "The remaining notes are on the crystal's structure and ground state.", "The crystal's relaxation began in space group C2/m with 9 atoms in the primitive cell, and ended within 0.03 Å of the higher symmetry of space group I4/mmm."]}, "run_times": {"this_property": ["r²SCAN+rVV10 single point with band energies, 6 runs (18 atoms, 90 k-points, spin-polarised): from 7 s (bands at 1 k-point) to 51 s (bands at 255 k-points) on 16 vCPUs, summing to 2.8 min.", "BoltzTraP2, band interpolation and Boltzmann transport (18 atoms, 12 bands, 487 irreducible k-points): 4 s on 4 vCPUs (Intel Xeon).", "Together these used 45 vCPU-minutes."]}}